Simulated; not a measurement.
{"formula": "ScHf2Si2", "space_group": "P4/mbm", "property": "magnetic moments under pressure", "method": {"name": "r²SCAN, from cells of slightly less and more volume with the shape and atoms relaxed, at 0 K", "program": "dft", "known_error": "In our tests of r²SCAN on three strongly magnetic metals, the net moment's fall with pressure was within 12% of the measured one in two of them, but three times too small in YFe₂, and in 29 crystals whose d ln m/d ln V was 1 or more, another meta-GGA found no magnetic order in half, and typically differed by a factor of two in the rest."}, "notes": ["The values leave out spin–orbit coupling."], "caution": "The crystal's structure or ground state is in some doubt; see the notes after the results.", "structure": {"cell": {"a": 7.018, "c": 3.695}, "sites": [["Sc", "2a", 0, 0, 0], ["Hf", "4h", 0.1709, 0.6709, 0.5], ["Si", "4g", 0.3759, 0.8759, 0]], "relaxed_in": "r²SCAN", "starting_structure": "a calculated one from the Alexandria database"}, "values": {"log_moment_slope_with_log_volume": -0.31, "hydrostatic_bulk_modulus_GPa": 131}, "ground_state": {"method": "r²SCAN", "program": "dft", "energy_above_hull_meV_per_atom": 54, "magnetic_order": "ferromagnetic", "kind_of_order_is_decided_in_this_method": false}, "notes_on_the_results": {"notes": ["With 2% less and more volume (steps of 0.02 in ln V), and the shape and atoms relaxed, in the same magnetic order, the pressure changes by +2.72 and −2.53 GPa, which is a bulk modulus of 131 GPa. Each 1% of volume changes a by 0.30% and c by 0.40%.", "The integral of the spin density's size, which is 0.16 μB per atom, changes by +0.43% when squeezed and by −0.81% when stretched, so d ln m/d ln V is −0.31. The net moment changes by +0.011 and −0.013 μB per formula unit.", "The remaining notes are on the crystal's structure and ground state.", "The magnetic order is undecided, since a rougher run with opposed spins, which are slight within the atomic spheres, ended near or below parallel spins and wasn't followed up. DFT often gives a metal weak moments that the real one lacks, so this one's may not be real."]}, "run_times": {"this_property": ["r²SCAN relaxation in a fixed cell, 7 runs (10 atoms, 450 k-points, spin-polarised): from 8 s (1 step) to 43 s (3 steps) on 16 vCPUs, summing to 2.8 min."]}}